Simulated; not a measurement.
{"reaction": "Ge(OEt)4 + HF → GeF(OEt)3 + EtOH", "what": "Exchange of OEt in tetraethoxygermane with HF, in the gas", "ligands": {"OEt": "ethoxo"}, "about": "Each species is calculated as one uncharged molecule in vacuum, in its lowest form found, whatever its form in a real solid, liquid or vapour. Molecules are chosen to fill series, and some have never been made.", "series": ["Exchange of OEt in M(OEt)4 with HF, in the gas", "Exchange of X in GeX4 with HF, in the gas", "Exchange of OEt in Ge(OEt)4 with a co-reactant, in the gas"], "method": {"program": "The DFT code, in Gaussian basis sets, with all electrons and scalar relativity (X2C).", "structures": "Shapes, conformers and spins were searched with the learned potential OrbMol-v2. The lowest few of each spin were then relaxed in PBE0-D3(BJ), which also gave the harmonic vibrations. That used x2c-TZVPPall on C and H, and the energies' basis on other atoms.", "energies": "Single points on those structures, each with a search for lower electronic states, in x2c-TZVPPall (quadruple zeta from K on) with added diffuse functions, and with no counterpoise correction. Open shells are unrestricted, and so is a singlet where that lowers it. Each species has the spin that is lowest in ωB97M-V, which is the main method. ωB97M(2) is a double hybrid.", "CCSD(T)": "On restricted Hartree–Fock orbitals, in x2c-TZVPPall, plus MP2's change on going to x2c-QZVPPall with added diffuse functions. Hf to Hg instead have cc-pwCVTZ-PP and cc-pwCVQZ-PP, with core potentials. The valence is correlated, with any shells just under it, and the rest is frozen. It isn't extrapolated to a complete basis.", "thermal_terms": "An ideal gas at 1 bar, of rigid rotors with PBE0-D3(BJ)'s unscaled harmonic vibrations. The entropy of modes under about 100 cm⁻¹ is damped by Grimme's formula. Only one conformer counts, so entropies and free energies of floppy molecules are rough. All the methods share these terms, and the spin–orbit shift.", "charges_and_bond_orders": "Intrinsic charges and spin populations come from the DFT code's own form of intrinsic atomic orbitals, and bond orders are Wiberg–Mayer indices in similar orbitals.", "spin_orbit_coupling": "Only degenerate radicals' first-order lowering is counted, from their PBE0 orbitals, or for a free atom from the DFT code's built-in PBE atom."}, "check_against_measurements": "This reaction counts as unchecked, as the check had too few cases like it. On 30 measured exchange enthalpies (nearly all the mean, per ligand, of replacing all of a centre's halides, methyls or hydrides with HF or water), ωB97M-V is off by a mean of 5 kJ/mol (11%), and passes the marks that were set beforehand.", "check_of_the_search": "Of 139 random reactions that were searched again, with 2.5 times the effort and other random starts, 0 of 263 species and 2 of 32 saddles came out over 4 kJ/mol lower. The largest fall in a barrier was 41 kJ/mol (13%). The reaction enthalpies moved by a mean of 0.1 kJ/mol (0.04%). That leaves out 1 whose repeat hadn't ended.", "products_less_reactants": {"enthalpy_at_298_K_kJ_per_mol": {"ωB97M-V": -20.6, "PBE0-D3(BJ)": -20.4, "r²SCAN-D4": -24.9, "ωB97M(2)": -19.4, "CCSD(T)": -13.9}, "agreement": "The 5 values agree on its sign. They span 11 kJ/mol, or 54% of ωB97M-V's.", "its_parts_kJ_per_mol": {"ωB97M-V electronic energy": -23.1, "spin–orbit shift": 0.0, "PBE0-D3(BJ) zero-point energy": 5.7, "heating to 298 K": -3.2}, "PBE0-D3(BJ)_entropy_at_298_K_J_per_mol_K": 51, "ωB97M-V_Gibbs_energy_at_1_bar_kJ_per_mol": {"298 K": -36, "500 K": -47, "700 K": -59}, "D3(BJ)_dispersion's_part_of_PBE0's_value_kJ_per_mol": 13.4}, "barrier": {"path": "One step, in the reactant's spin, in which one molecule of the co-reactant binds to the centre, and passes a hydrogen to the leaving ligand's donor atom. No other mechanism was searched, and one may be faster. Any complex of the two reactants isn't calculated here. Where a Lewis acid meets a base such as NH3 or H2O, the barrier from their complex can be higher by 100 kJ/mol or more.", "search": "It's the lowest found in 48 tries with the learned potential OrbMol-v2, refined in PBE0-D3(BJ). Only the potential's own saddle, which lies close by, was followed downhill to both sides.", "check_against_measurements": "This kind of step is unchecked, as the check had no such case. A check on 9 measured activation energies (of β-hydride elimination from alkyls of B, Al and Ga, and of the decay of SiH4, Si2H6 and GeH4) missed its marks, as only 5 gave a saddle in PBE0. With ωB97M-V added for such saddles, 9 of the same cases give one, and ωB97M-V is off by a mean of 10 kJ/mol (6.3%), and most on Si2H6, whose saddle lies under its products. Its changes between like molecules are 83% off, and too few are clear for a verdict.", "from_the_separate_reactants_to_the_saddle_without_tunnelling": {"enthalpy_at_298_K_kJ_per_mol": {"ωB97M-V": 20.5, "PBE0-D3(BJ)": 21.1, "r²SCAN-D4": 7.5, "ωB97M(2)": 25.4, "CCSD(T)": 31.9}, "agreement": "The 5 values agree on its sign. They span 24 kJ/mol, or 119% of ωB97M-V's.", "its_parts_kJ_per_mol": {"ωB97M-V electronic energy": 21.9, "spin–orbit shift": 0.0, "PBE0-D3(BJ) zero-point energy": 5.0, "heating to 298 K": -6.3}, "PBE0-D3(BJ)_entropy_at_298_K_J_per_mol_K": -144, "ωB97M-V_Gibbs_energy_at_1_bar_kJ_per_mol": {"298 K": 63, "500 K": 93, "700 K": 122}, "D3(BJ)_dispersion's_part_of_PBE0's_value_kJ_per_mol": -5.2}, "saddle_in_PBE0-D3(BJ)": {"imaginary_wavenumber_cm⁻¹": 383, "breaking": [{"bond": "F–H", "length_Å": 1.256, "order": 0.28}, {"bond": "Ge–O", "length_Å": 1.896, "order": 0.52}], "forming": [{"bond": "O–H", "length_Å": 1.1, "order": 0.52}, {"bond": "Ge–F", "length_Å": 2.184, "order": 0.22}], "moving_hydrogen's_intrinsic_charge_e": 0.42, "centre's_intrinsic_charge_e": 1.64, "atoms_Å": "Ge 0.000 0.000 0.000; C -1.675 -3.125 -0.625; C -0.326 -2.610 -1.063; O -0.330 -1.197 -1.216; H -1.918 -2.766 0.376; H -2.455 -2.797 -1.314; H -1.671 -4.218 -0.601; H 0.447 -2.925 -0.361; H -0.071 -3.005 -2.051; C 0.243 1.642 -2.962; C 0.159 2.272 -1.590; O -0.611 1.505 -0.681; H 0.789 2.298 -3.644; H -0.754 1.469 -3.368; H 0.761 0.682 -2.924; H 1.163 2.440 -1.187; H -0.337 3.245 -1.654; C 3.103 -0.323 2.099; C 2.692 -0.458 0.654; O 1.653 0.456 0.335; H 2.282 -0.615 2.754; H 3.387 0.707 2.322; H 3.959 -0.968 2.311; H 3.529 -0.215 -0.007; H 2.390 -1.487 0.444; C -0.401 1.709 2.945; C -1.585 1.241 2.137; O -1.300 0.054 1.378; H -0.074 0.943 3.651; H -0.678 2.598 3.514; H 0.439 1.963 2.298; H -2.434 0.988 2.775; H -1.898 1.992 1.415; F 0.209 -1.552 1.523; H -0.734 -0.777 1.823"}}, "rates": {"method": "Transition-state theory for this one path, with no tunnelling or recrossing, for a free precursor molecule in 100 Pa of the co-reactant. It's capped where the step or its reverse would outrun the collisions of hard spheres 5 Å across. Where the two bind by over about 90 kJ/mol, most of the precursor can be held as their complex, and reacts more slowly than this. It's the forward rate alone, in the high-pressure limit, so a small molecule at a reactor's pressure can be far slower, and a surface far faster. The rates aren't checked against measurements, and an error of 10 kJ/mol changes one 8-fold at 300 °C. The methods share their entropies, whose error can be tenfold too, and isn't in the spread.", "200 °C": {"log10_of_the_rate_per_s": {"ωB97M-V": 0.2, "PBE0-D3(BJ)": 0.1, "r²SCAN-D4": 1.6, "ωB97M(2)": -0.3, "CCSD(T)": -1.0}, "spread_across_methods_in_powers_of_ten": 2.7, "in_ωB97M-V": {"set_by": "the saddle", "ΔH_kJ_per_mol": 19, "log10_of_the_prefactor_of_exp(−ΔH/RT)_per_s": 2.3}}, "300 °C": {"log10_of_the_rate_per_s": {"ωB97M-V": 0.7, "PBE0-D3(BJ)": 0.6, "r²SCAN-D4": 1.9, "ωB97M(2)": 0.2, "CCSD(T)": -0.4}, "spread_across_methods_in_powers_of_ten": 2.2, "in_ωB97M-V": {"set_by": "the saddle", "ΔH_kJ_per_mol": 19, "log10_of_the_prefactor_of_exp(−ΔH/RT)_per_s": 2.4}}, "400 °C": {"log10_of_the_rate_per_s": {"ωB97M-V": 1.0, "PBE0-D3(BJ)": 1.0, "r²SCAN-D4": 2.0, "ωB97M(2)": 0.6, "CCSD(T)": 0.1}, "spread_across_methods_in_powers_of_ten": 1.9, "in_ωB97M-V": {"set_by": "the saddle", "ΔH_kJ_per_mol": 19, "log10_of_the_prefactor_of_exp(−ΔH/RT)_per_s": 2.4}}}, "species": [{"species": "Ge(OEt)4", "name": "tetraethoxygermane", "formula": "C8H20GeO4", "spin": "singlet", "starts_relaxed": {"by the learned potential": 68, "by DFT, until clearly higher": 2}, "in_PBE0-D3(BJ)": {"bonds_to_the_centre": [{"ligand": "OEt", "count": 4, "distances_Å": {"Ge–O": 1.752}, "bond_order": 0.78, "relaxed_force_constant_N_per_m": 402, "ligand's_intrinsic_charge_e": -0.41}], "angles_degrees": {"O–Ge–O": [106, 117]}, "centre's_charge_e": {"intrinsic": 1.63, "Bader": 2.48}, "dipole_moment_D": 0.06, "highest_filled_level_eV": -7.91, "orbital_gap_eV": 7.76, "zero_point_energy_kJ_per_mol": 744.1, "entropy_at_298_K_J_per_mol_K": 571, "strongest_harmonic_infrared_bands_[cm⁻¹,km/mol]": [[666, 173], [1100, 391], [1130, 527], [3042, 233], [3123, 145]], "atoms_Å": "Ge 0.000 0.000 0.000; C -1.976 -2.227 -1.523; C -0.792 -2.561 -0.645; O 0.233 -1.580 -0.719; H -2.458 -1.302 -1.198; H -1.663 -2.101 -2.561; H -2.718 -3.028 -1.479; H -1.113 -2.692 0.393; H -0.330 -3.497 -0.969; C -0.188 0.978 -3.213; C -0.391 1.858 -2.001; O -0.959 1.151 -0.907; H 0.204 1.566 -4.046; H -1.131 0.524 -3.521; H 0.523 0.175 -3.001; H 0.556 2.318 -1.701; H -1.093 2.664 -2.229; C 2.676 -0.603 1.888; C 2.718 -0.104 0.463; O 1.597 0.705 0.136; H 1.815 -1.256 2.051; H 2.607 0.232 2.587; H 3.579 -1.174 2.116; H 3.595 0.530 0.307; H 2.788 -0.946 -0.233; C -0.611 1.785 2.774; C -1.557 0.796 2.132; O -0.873 -0.273 1.493; H 0.037 1.286 3.495; H -1.174 2.564 3.293; H 0.020 2.267 2.024; H -2.192 0.329 2.890; H -2.212 1.304 1.418"}}, {"species": "HF", "name": "hydrogen fluoride", "formula": "HF", "smiles": "F", "spin": "singlet"}, {"species": "GeF(OEt)3", "name": "triethoxyfluorogermane", "formula": "C6H15FGeO3", "spin": "singlet", "starts_relaxed": {"by the learned potential": 72, "by DFT, until clearly higher": 3}, "in_PBE0-D3(BJ)": {"bonds_to_the_centre": [{"ligand": "F", "count": 1, "distances_Å": {"Ge–F": 1.733}, "bond_order": 0.62, "relaxed_force_constant_N_per_m": 410, "ligand's_intrinsic_charge_e": -0.56}, {"ligand": "OEt", "count": 3, "distances_Å": {"Ge–O": 1.736}, "bond_order": 0.82, "relaxed_force_constant_N_per_m": 433, "ligand's_intrinsic_charge_e": -0.39}], "angles_degrees": {"F–Ge–O": [106, 109, 110], "O–Ge–O": [109, 110, 113]}, "centre's_charge_e": {"intrinsic": 1.72, "Bader": 2.54}, "dipole_moment_D": 0.46, "highest_filled_level_eV": -8.23, "orbital_gap_eV": 7.94, "zero_point_energy_kJ_per_mol": 564.3, "entropy_at_298_K_J_per_mol_K": 526, "strongest_harmonic_infrared_bands_[cm⁻¹,km/mol]": [[681, 172], [922, 122], [1098, 436], [1125, 284], [3125, 95]], "atoms_Å": "Ge 0.000 0.000 0.000; F 1.362 0.910 -0.568; C 0.945 -1.897 -2.515; C -0.432 -1.937 -1.898; O -0.833 -0.677 -1.364; H 1.710 -1.692 -1.762; H 1.004 -1.125 -3.283; H 1.179 -2.861 -2.972; H -0.482 -2.703 -1.119; H -1.184 -2.180 -2.652; C -1.852 2.608 -0.832; C -1.112 2.472 0.478; O -0.985 1.116 0.897; H -1.303 2.132 -1.648; H -2.837 2.144 -0.769; H -1.978 3.663 -1.084; H -1.659 2.971 1.281; H -0.123 2.936 0.410; C 2.683 -0.834 2.074; C 1.195 -1.019 2.259; O 0.538 -1.295 1.025; H 3.122 -1.716 1.606; H 2.896 0.031 1.443; H 3.166 -0.680 3.041; H 0.992 -1.878 2.902; H 0.750 -0.141 2.740"}}, {"species": "EtOH", "name": "ethanol", "formula": "C2H6O", "smiles": "CCO", "spin": "singlet"}], "run_times": ["search over shapes, conformers and spins, with the learned potential OrbMol-v2, 4 runs (2 to 33 atoms): 10 to 513 s each on 4 vCPUs (AMD EPYC).", "PBE0-D3(BJ) relaxations and vibrations, in the DFT code, 2 runs (26 to 33 atoms): 188 to 287 s each on 16 vCPUs (AMD EPYC).", "single points in four functionals, with PBE0's charges and bond orders, in the DFT code, 3 runs (26 to 35 atoms): 67 to 132 s each on 16 vCPUs (AMD EPYC).", "PBE0-D3(BJ) relaxations and vibrations, in the DFT code, 2 runs (2 to 9 atoms): 4 to 13 s each on 4 vCPUs (AMD EPYC).", "single points in four functionals, with PBE0's charges and bond orders, in the DFT code, 2 runs (2 to 9 atoms): 9 to 28 s each on 4 vCPUs (AMD EPYC).", "CCSD(T) in a triple-zeta basis, and MP2 in a quadruple-zeta one, in the DFT code, 3 runs (26 to 35 atoms): 36 to 71 s each on one H200.", "CCSD(T) in a triple-zeta basis, and MP2 in a quadruple-zeta one, in the DFT code (2 atoms): 3 s on 4 vCPUs (AMD EPYC).", "CCSD(T) in a triple-zeta basis, and MP2 in a quadruple-zeta one, in the DFT code (9 atoms): 7 s on 8 vCPUs (AMD EPYC).", "search for the saddle point, with the learned potential OrbMol-v2 (35 atoms): 1,240 s on 4 vCPUs (AMD EPYC).", "PBE0-D3(BJ) saddle search and vibrations, in the DFT code (35 atoms): 205 s on 16 vCPUs (AMD EPYC)."]}